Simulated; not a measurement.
{"formula": "CaBiO3", "space_group": "P2_1/c", "property": "large polarons", "method": {"name": "r²SCAN, by Fröhlich's model and Feynman's solution of it, from the band masses, the Born charges and the vibrations at Γ", "program": "dft", "known_error": "In our tests on six simple semiconductors and halides, the electrons' coupling lay within 20% of the value that follows from measurements in five (listed by Devreese, arXiv:cond-mat/0004497) and was half of it in CuCl (whose measured phonon we took from memory), and holes, edges of d or f bands and compounds of Pb, Bi or Po weren't tested."}, "notes": ["The values leave out spin–orbit coupling.", "The remaining notes are on the crystal's structure and ground state.", "With spin–orbit coupling a gap in r²SCAN is usually too narrow, so it needn't be nearer the real one than the gap without."], "caution": "Some of these results are doubtful; see the notes after them.", "structure": {"cell": {"a": 5.744, "b": 6.015, "c": 10.08, "beta": 124.4}, "sites": [["Ca", "4e", 0.2279, 0.0565, 0.7443], ["Bi", "2a", 0, 0, 0], ["Bi", "2d", 0.5, 0, 0.5], ["O", "4e", 0.1396, 0.1805, 0.4396], ["O", "4e", 0.2457, 0.7087, 0.4212], ["O", "4e", 0.397, 0.0693, 0.265]], "relaxed_in": "r²SCAN", "starting_structure": "a calculated one from the Materials Project"}, "values": {"electron_frohlich_coupling": null, "electron_polaron_binding_meV": null, "electron_polaron_mass_m_e": null, "hole_frohlich_coupling": null, "hole_polaron_binding_meV": null, "hole_polaron_mass_m_e": null, "mean_longitudinal_polar_phonon_meV": null}, "ground_state": {"method": "r²SCAN", "program": "dft", "energy_above_hull_meV_per_atom": 20, "magnetic_order": "none"}, "notes_on_the_results": {"notes": ["A vibration at Γ is imaginary, at 44i cm⁻¹, so the crystal would distort. That vibration's kinetic energy is 63% O, 21% Bi and 16% Ca. The model can't be solved with that vibration. ε∞, which doesn't depend on the vibrations, is 6.32.", "The remaining notes are on the crystal's structure and ground state.", "The crystal lies 20 meV per atom above another structure of this formula, one from OQMD in space group R3.", "At its size, the gap in r²SCAN is typically 20 to 40% too narrow, by our tests, and can be under half the real one."]}, "run_times": {"this_property": ["r²SCAN DFPT Γ-point phonons, permittivity and Born charges with their ground state (20 atoms, 60 k-points, further k-points of its own for the field's response): 1.8 min on 16 vCPUs (AMD EPYC).", "r²SCAN single point with band energies, 2 runs (20 atoms, 36 k-points, bands at 105 k-points): 13 to 17 s each on 16 vCPUs (AMD EPYC).", "Together these used 37 vCPU-minutes."]}}